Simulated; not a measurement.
{"fragment": "CH2", "formula": "CH2", "covered_by": "CH3*, 5 in the cell, or 5.3 a nm²", "face": "NiAl(110)", "about": "Part of a network of reactions for the thermal atomic layer deposition of NiAl on itself. The slab was cut from the crystal at rev-vdW-DF2's lattice (a = 2.881 Å), and is 6.2 Å thick, with its lowest 50% of atoms held and Al and Ni outermost. In rev-vdW-DF2 it had the lowest surface energy of 8 endings of 5 low-index faces that aren't polar, each in its smallest cell, at chemical potentials midway between those of the film's equilibria with its two neighbouring solids. In rev-vdW-DF2's tests of this slab with Cl, CO and an adatom, a finer k-mesh than the energies' moved an energy of adsorption by up to 0.02 eV (1.2%), a wider cell (where the site was the same) by 0.01 eV (1.1%), and more held layers by 0.04 eV (2.9%), where the percentages are of those energies' mean size.", "method": "Plane-wave PAW DFT in our DFT code. rev-vdW-DF2 made the structures and vibrations, from starts that learned potentials proposed, and r²SCAN+rVV10, optB88-vdW and RPBE are single points on those structures. optB88-vdW is close kin to rev-vdW-DF2, so their agreement shows little. RPBE has no dispersion, so it binds large fragments too weakly, to the slab and to each other. A star marks what is adsorbed. Energies are electronic, with no zero-point energy unless they say so. PET-MAD ran with D3 dispersion. The slab is Al32Ni32, with its lowest 32 atoms held, in a cell of 0.94 nm² by 22.5 Å, with a dipole correction. Its k-mesh is 2×2 shifted for structures and 3×3 for energies, which are extrapolated from a Gaussian smearing of 0.2 eV. Each energy had a search for lower electronic states. rev-vdW-DF2's also tested for a magnet, and the other methods have spin only where it found one. In a bond or a structure the slab's atoms are marked (s) and the layer's (l), and z is from the slab's highest atom under the layer alone. Atoms count as bonded within 1.22 times the sum of their covalent radii plus 0.1 Å, and hollows of different stacking aren't told apart. Wavenumbers are with the slab held still, so by the reduced mass the stretch of a bond to one of its atoms is too low, by up to about half where that atom is much the lighter. The layer is held still too, so the stretch of a heavy atom's bond to one of its light atoms can be several times too low. The layer's copies are spectators, and whatever the equation names is added to them. Every structure has that same count, which stay whole on the slab but are arranged anew, and its energy is taken against the layer alone, as its own search arranged it, which needn't be the lowest way. What is added can squeeze the spectators into the rest of a small cell, which can cost more than on a wide face at this coverage. Only a metal atom that is added, bare or in a complex, may bond to spectators, and not if one of its ligands is their like. Any other bond to one counts as another species, and so as another step. Whether such a layer would form, or last at a process's temperature, isn't tested here.", "the_layer_alone_in_rev-vdW-DF2": {"copies_by_their_bonds": {"C to 1 Al and 2 Ni": 2, "C to 1 Al": 2, "C to 1 Al and 1 Ni": 1}}, "known_errors": ["Against 9 binding energies of H, O and small molecules on Ru, Rh and Ir, derived from measurements, the mean absolute error was 0.33 eV (29% of the mean size) in rev-vdW-DF2, 0.49 (43%) in r²SCAN+rVV10, 0.33 (29%) in optB88-vdW and 0.29 (25%) in RPBE. In rev-vdW-DF2, all of them were too strong. RPBE's error is mostly that of NH₃ and two alkanes, which it binds too weakly or not at all. In rev-vdW-DF2, 7 differences between them of over 0.2 eV (0.61 on average) were 25% off, and 100% had the right sign. So rev-vdW-DF2 missed our pass mark (0.2 eV and 25%, with differences under 50% off and 85% right in sign). Trends between faces are barely tested. No measured case had a halogen, a precursor or a large ligand, or was on Mo or a compound.", "That check is of clean faces. Among spectators only two values were checked, water's binding among O on Ru and CO's barrier to burning among O on Rh (with 0.44 of a layer, against the measured 0.5), and the mean absolute error was 0.18 eV (20% of the mean size) in rev-vdW-DF2, 0.33 (37%) in r²SCAN+rVV10, 0.18 (21%) in optB88-vdW and 0.27 (30%) in RPBE. These are too few for a pass.", "A lower arrangement may exist. A fragment that is no step's reactant has seldom had such a start.", "Of 161 random states and tops on covered faces, a search twice as long from another seed found one lower by over 0.1 eV for 29 (18%), by 1.12 eV at most, and only a higher one for 25. It found one for 1 of the 2 that had none.", "In 14 random cases with no spin in the narrower cells, VASP's r²SCAN+rVV10 gave the saddles' heights over their two ends within 0.008 eV of this program's on average (1.0% of their mean size), and 0.04 eV at worst."], "search": "The learned potential PET-MAD relaxed 56 starts, and then 32 changes to the lowest. Some were set aside, as a spectator broke up (5 starts). Another learned potential relaxed the lowest again. DFT relaxed 5 of the proposed structures.", "reaction": "CH4(g) → CH2* + H2(g)", "its_energy_eV": {"covered": {"rev-vdW-DF2": 1.29, "r²SCAN+rVV10": 1.33, "optB88-vdW": 1.23, "RPBE": 1.79, "range": "0.56 eV, 40% of their mean size (0.10 eV without RPBE)", "signs": "agree"}, "clean": {"rev-vdW-DF2": 1.48, "r²SCAN+rVV10": 1.46, "optB88-vdW": 1.5, "RPBE": 1.96}}, "rise_from_the_clean_face_eV": {"rev-vdW-DF2": -0.18, "r²SCAN+rVV10": -0.13, "optB88-vdW": -0.27, "RPBE": -0.17, "range": "0.14 eV, 75% of their mean size (0.14 eV without RPBE)", "signs": "agree"}, "in_rev-vdW-DF2": {"bonded": "C to 2 Al and 1 Ni", "bonded_on_the_clean_face": "C to 1 Al and 2 Ni", "bonds_to_the_slab_Å": {"C1–Al(s)": [2.0, 2.2], "C1–Ni(s)": [2.06]}, "own_bonds_Å": {"C1–H2": 1.11, "C1–H3": 1.1}, "bader_charge_e": -1.16, "bader_charges_e": {"C1": -1.18, "H2": -0.02, "H3": 0.04}, "work_function_eV": {"the_layer_alone": 4.12, "with_it": 4.15}, "wavenumbers_cm-1": "253 340 434 491 511 722 1316 2851 2974", "to_the_nearest_spectators_Å": ["H3–H(l) 2.17", "H2–H(l) 2.18", "H3–H(l) 2.56"], "structure_Å": "C1 0.00 0.00 1.11; H2 0.19 -0.93 1.68; H3 -0.45 0.68 1.84; Al(s) 1.38 0.57 -0.23; Al(s) -0.40 -1.62 -0.32; Ni(s) -1.26 0.58 -0.41; H(l) -2.13 1.96 2.34; H(l) 1.98 -2.16 1.66; H(l) 0.64 2.98 1.54"}, "run_times": ["a search for a fragment's layers with the learned potential PET-MAD (128 atoms): 3,520 s on 16 vCPUs (AMD EPYC).", "anneals by molecular dynamics, and relaxations with a learned potential, and not DFT (84 atoms): 90 s on one shared H100.", "relaxations with a learned potential, and not DFT, 2 runs (84 to 87 atoms): 1 to 2 s each on one shared H100.", "rev-vdW-DF2 relaxation of a slab in our DFT code, 10 runs (84 to 87 atoms): 40 to 157 s each on 16 vCPUs (AMD EPYC, Intel Xeon).", "rev-vdW-DF2 single point on a slab in our DFT code, with a search for lower electronic states, 4 runs (84 to 87 atoms): 45 to 291 s each on 16 vCPUs (AMD EPYC, Intel Xeon).", "a search for a fragment's poses with the learned potential PET-MAD (67 atoms): 92 s on 16 vCPUs (AMD EPYC).", "a search for a fragment's poses among spectators with the learned potential PET-MAD (87 atoms): 248 s on 16 vCPUs (Intel Xeon).", "r²SCAN+rVV10 single point on a slab in our DFT code, with a search for lower electronic states, 2 runs (84 to 87 atoms): 67 to 82 s each on 16 vCPUs (AMD EPYC).", "optB88-vdW single point on a slab in our DFT code, with a search for lower electronic states, 2 runs (84 to 87 atoms): 35 to 85 s each on 16 vCPUs (AMD EPYC, Intel Xeon).", "RPBE single point on a slab in our DFT code, with a search for lower electronic states, 2 runs (84 to 87 atoms): 24 to 50 s each on 16 vCPUs (AMD EPYC, Intel Xeon).", "rev-vdW-DF2 force constants of an adsorbate by finite differences in our DFT code (87 atoms): 791 s on 16 vCPUs (Intel Xeon)."]}